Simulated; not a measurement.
{"material": "amorphous Zn₀.₉Ti₀.₁O₁.₁ on monolayer MoS₂", "family": "amorphous insulators on monolayer channels", "design": {"channel": "MoS2", "host": "Zn", "guest": "Ti", "share": 0.1, "nitrogen": 0}, "what": "one cell of amorphous Zn₀.₉Ti₀.₁O₁.₁", "formula": "Ti6Zn58O70", "method": "Quenched from the melt with the learned potential PET-MAD, which also gave the vibrations, and relaxed with its cell in r²SCAN (our DFT code). The gap with vibrations is from one snapshot, so its difference from the gap at rest is noisy. A gap is at Γ. It passes over one filled level for every 20 anions, and up to as many empty ones that are spread over fewer than ten atoms. The optical permittivity is from r²SCAN in VASP.", "check_against_measurements": {"summary": "This method failed its check, against 20 barriers for holes by photoemission on MoS₂ and WS₂ of one or more layers. A change of insulator was 1.31 eV off (root mean square), where 0.5 was allowed and predicting no change gives 1.28. The values were 1.0 eV off, and the worst, one each of TiO₂ and ZnO, 2.5 eV. Three changes of channel on silica were 0.95 eV off, against 0.57. Six conduction edges by internal photoemission were from 0.4 eV too low to 1.4 eV too high. These figures are from before hydrogen was tethered to the anions in the melt. The channel's gap, which the barrier for electrons subtracts, is unchecked, as are the density, the permittivity and the bonds.", "properties": {}}, "caveats": ["By our own rule, a cell is partly crystallised if its cations' strongest Bragg peak is over half a perfect crystal's. Glassy ones have 0.15 to 0.4 of it, and some lie between.", "The hybrid's gaps of these glasses can miss those of real films by about 2 eV either way. Silica's is 9.9 eV against a measured 8.9 (Afanas'ev and Stesmans, 2000)."], "quench_ps": 15.3, "partly_crystallised": false, "density_g_cm3": 5.244, "optical_permittivity_zz": 4.285, "gap_ev": {"r2scan": 1.753, "hse06": 2.969, "dielectric_dependent_pbe0": 3.534, "dielectric_dependent_pbe0_with_vibrations": 3.409}, "cations": {"Ti": {"anions_around": 5.167, "median_bond_angstrom": 1.901}, "Zn": {"anions_around": 3.983, "median_bond_angstrom": 1.977}}, "largest_force_left_ev_angstrom": 0.019, "structure_from_learned_potential": {"lattice_angstrom": [[11.812, 0.0, 0.0], [0.0, 11.812, 0.0], [0.0, 0.0, 11.812]], "sites_fractional": [["Ti", 0.9849, 0.477, 0.4082], ["O", 0.8675, 0.9279, 0.8091], ["O", 0.1342, 0.4675, 0.3953], ["Ti", 0.8194, 0.2371, 0.1017], ["O", 0.6977, 0.0022, 0.5937], ["O", 0.6841, 0.4702, 0.9093], ["O", 0.5374, 0.6943, 0.9802], ["O", 0.5967, 0.1089, 0.3446], ["Zn", 0.2695, 0.9035, 0.3406], ["Zn", 0.7695, 0.0052, 0.9155], ["O", 0.4155, 0.8713, 0.4291], ["Zn", 0.6544, 0.6806, 0.5956], ["Zn", 0.3358, 0.0431, 0.1414], ["Zn", 0.9471, 0.5904, 0.8886], ["O", 0.6971, 0.885, 0.0082], ["O", 0.9664, 0.9013, 0.5767], ["Zn", 0.2948, 0.0038, 0.7319], ["Ti", 0.9793, 0.1153, 0.279], ["O", 0.2829, 0.3093, 0.4216], ["Zn", 0.636, 0.6172, 0.8722], ["Zn", 0.276, 0.6604, 0.2517], ["O", 0.6104, 0.7854, 0.7683], ["O", 0.534, 0.2631, 0.9165], ["Ti", 0.2116, 0.4386, 0.668], ["Zn", 0.8933, 0.1993, 0.5217], ["O", 0.3392, 0.4748, 0.5792], ["O", 0.7244, 0.6577, 0.1741], ["Zn", 0.4286, 0.3716, 0.8502], ["Zn", 0.6033, 0.3788, 0.0141], ["Zn", 0.3946, 0.1965, 0.3774], ["O", 0.3175, 0.388, 0.9809], ["O", 0.6933, 0.4357, 0.3062], ["O", 0.7907, 0.1572, 0.9721], ["O", 0.2711, 0.8943, 0.1729], ["Zn", 0.5085, 0.9673, 0.3377], ["Zn", 0.3145, 0.2876, 0.1145], ["Zn", 0.3691, 0.998, 0.5256], ["O", 0.3024, 0.3235, 0.743], ["Zn", 0.3814, 0.7975, 0.0936], ["O", 0.4009, 0.9007, 0.963], ["Zn", 0.0808, 0.0063, 0.6373], ["O", 0.5218, 0.3419, 0.6686], ["O", 0.3547, 0.0515, 0.3106], ["Zn", 0.2522, 0.8685, 0.9007], ["Zn", 0.1117, 0.8777, 0.1435], ["O", 0.1995, 0.5096, 0.8043], ["Zn", 0.6845, 0.3403, 0.6276], ["Zn", 0.0171, 0.4447, 0.1334], ["Zn", 0.8504, 0.002, 0.6507], ["O", 0.1067, 0.3332, 0.6196], ["O", 0.4884, 0.6572, 0.5922], ["O", 0.031, 0.9731, 0.2464], ["Zn", 0.1736, 0.6683, 0.7581], ["Zn", 0.8011, 0.4212, 0.8215], ["Zn", 0.7556, 0.738, 0.0398], ["O", 0.668, 0.2787, 0.1286], ["Ti", 0.4855, 0.4956, 0.6421], ["Zn", 0.1703, 0.2161, 0.5157], ["Zn", 0.9944, 0.6947, 0.2884], ["O", 0.2579, 0.1485, 0.0404], ["Zn", 0.7296, 0.7604, 0.3116], ["O", 0.0865, 0.188, 0.3621], ["O", 0.3104, 0.7435, 0.7972], ["Zn", 0.1378, 0.6722, 0.0337], ["O", 0.8058, 0.6995, 0.6442], ["Zn", 0.6151, 0.9504, 0.1273], ["O", 0.143, 0.3393, 0.1427], ["O", 0.1095, 0.8299, 0.9838], ["Zn", 0.7485, 0.0374, 0.3401], ["O", 0.9146, 0.3436, 0.4328], ["O", 0.1244, 0.7074, 0.1988], ["Zn", 0.0028, 0.9155, 0.4096], ["Ti", 0.3264, 0.472, 0.4027], ["O", 0.1465, 0.8286, 0.4185], ["Zn", 0.5625, 0.1769, 0.1947], ["Zn", 0.9979, 0.2812, 0.7431], ["O", 0.5222, 0.4841, 0.1137], ["O", 0.9447, 0.4632, 0.7689], ["O", 0.6463, 0.5012, 0.5928], ["Zn", 0.1004, 0.2032, 0.0435], ["O", 0.9476, 0.5978, 0.4944], ["O", 0.6628, 0.9077, 0.2743], ["O", 0.8869, 0.7891, 0.3596], ["O", 0.4534, 0.1431, 0.5305], ["Zn", 0.5894, 0.9569, 0.7035], ["Zn", 0.5566, 0.6418, 0.142], ["O", 0.4802, 0.4637, 0.4054], ["O", 0.8947, 0.0581, 0.4103], ["O", 0.3707, 0.1231, 0.8085], ["O", 0.2233, 0.0713, 0.5788], ["O", 0.9653, 0.1357, 0.6531], ["Zn", 0.4788, 0.0963, 0.9315], ["Zn", 0.1756, 0.6916, 0.4942], ["O", 0.4408, 0.7186, 0.2286], ["O", 0.8158, 0.1781, 0.2554], ["Zn", 0.7878, 0.5038, 0.1894], ["Zn", 0.5305, 0.404, 0.2558], ["Zn", 0.6748, 0.2049, 0.8482], ["Zn", 0.6164, 0.1226, 0.5161], ["O", 0.9719, 0.166, 0.1263], ["O", 0.3103, 0.6368, 0.4156], ["Zn", 0.433, 0.7696, 0.6897], ["Zn", 0.8916, 0.7607, 0.5245], ["Zn", 0.4092, 0.2197, 0.667], ["O", 0.0947, 0.2691, 0.8873], ["O", 0.3078, 0.4885, 0.2469], ["O", 0.7286, 0.2407, 0.5058], ["Zn", 0.7885, 0.7861, 0.7791], ["O", 0.4316, 0.2732, 0.2287], ["Zn", 0.4644, 0.7134, 0.4158], ["O", 0.4691, 0.5313, 0.7947], ["Zn", 0.5509, 0.8517, 0.9116], ["Zn", 0.6388, 0.5247, 0.4292], ["O", 0.6331, 0.6889, 0.4214], ["Zn", 0.3931, 0.639, 0.8968], ["Zn", 0.9678, 0.5883, 0.6599], ["O", 0.1421, 0.5921, 0.6125], ["O", 0.805, 0.6756, 0.9033], ["Zn", 0.157, 0.4221, 0.9332], ["O", 0.6163, 0.0402, 0.8447], ["O", 0.8648, 0.3872, 0.0957], ["Zn", 0.1628, 0.3257, 0.3026], ["O", 0.3023, 0.6504, 0.0347], ["Zn", 0.2473, 0.2107, 0.8658], ["O", 0.0535, 0.5371, 0.0018], ["Zn", 0.0183, 0.8613, 0.8414], ["Zn", 0.3591, 0.5047, 0.091], ["O", 0.4288, 0.9297, 0.6695], ["O", 0.017, 0.7038, 0.7856], ["O", 0.9444, 0.5327, 0.2619], ["O", 0.503, 0.06, 0.0955], ["O", 0.7778, 0.2788, 0.7478], ["O", 0.1508, 0.9478, 0.7819], ["Zn", 0.7657, 0.301, 0.3573]]}, "structure_after_r2scan": {"lattice_angstrom": [[11.483, 0.154, -0.226], [0.154, 12.033, 0.018], [-0.226, 0.018, 11.921]], "sites_fractional": [["Ti", 0.9778, 0.4745, 0.4087], ["O", 0.8611, 0.9291, 0.8068], ["O", 0.1329, 0.4668, 0.4023], ["Ti", 0.8231, 0.2322, 0.1045], ["O", 0.6928, 0.0032, 0.5883], ["O", 0.7079, 0.4565, 0.939], ["O", 0.548, 0.6877, 0.9797], ["O", 0.599, 0.106, 0.3471], ["Zn", 0.2692, 0.9091, 0.3372], ["Zn", 0.7682, 0.0093, 0.914], ["O", 0.4207, 0.8745, 0.4303], ["Zn", 0.6589, 0.6741, 0.5903], ["Zn", 0.3347, 0.0409, 0.1331], ["Zn", 0.9435, 0.6037, 0.8892], ["O", 0.6959, 0.8895, 0.0046], ["O", 0.9661, 0.892, 0.5766], ["Zn", 0.2927, 0.0145, 0.7345], ["Ti", 0.9848, 0.1075, 0.2786], ["O", 0.2832, 0.3101, 0.4274], ["Zn", 0.6381, 0.5889, 0.8839], ["Zn", 0.2737, 0.659, 0.2561], ["O", 0.6031, 0.8111, 0.7674], ["O", 0.5389, 0.2738, 0.9107], ["Ti", 0.207, 0.4417, 0.6654], ["Zn", 0.9012, 0.1935, 0.5104], ["O", 0.3388, 0.4772, 0.582], ["O", 0.7241, 0.6553, 0.1719], ["Zn", 0.4217, 0.382, 0.8549], ["Zn", 0.6023, 0.373, 0.024], ["Zn", 0.3901, 0.1942, 0.3773], ["O", 0.3076, 0.3865, 0.9809], ["O", 0.6928, 0.4347, 0.303], ["O", 0.7951, 0.1594, 0.9715], ["O", 0.2707, 0.8978, 0.1727], ["Zn", 0.5104, 0.9677, 0.3388], ["Zn", 0.3102, 0.2868, 0.1154], ["Zn", 0.3699, 0.0002, 0.5255], ["O", 0.3041, 0.3287, 0.7413], ["Zn", 0.3741, 0.7927, 0.0982], ["O", 0.3994, 0.8919, 0.9727], ["Zn", 0.0825, 0.9974, 0.6279], ["O", 0.5321, 0.3445, 0.6664], ["O", 0.3548, 0.0537, 0.3049], ["Zn", 0.2526, 0.8656, 0.895], ["Zn", 0.1068, 0.8782, 0.1381], ["O", 0.2071, 0.513, 0.8005], ["Zn", 0.7008, 0.3436, 0.6246], ["Zn", 0.0218, 0.4487, 0.1353], ["Zn", 0.8492, 0.9964, 0.6475], ["O", 0.1001, 0.3335, 0.6231], ["O", 0.4917, 0.6559, 0.598], ["O", 0.0305, 0.9646, 0.2479], ["Zn", 0.1747, 0.6706, 0.7537], ["Zn", 0.8193, 0.4183, 0.8395], ["Zn", 0.7378, 0.7363, 0.0356], ["O", 0.6681, 0.2709, 0.1359], ["Ti", 0.4917, 0.4945, 0.6421], ["Zn", 0.1707, 0.2191, 0.5223], ["Zn", 0.9894, 0.6903, 0.2794], ["O", 0.2567, 0.1525, 0.0351], ["Zn", 0.7244, 0.756, 0.3088], ["O", 0.0926, 0.1794, 0.3649], ["O", 0.3157, 0.7435, 0.7927], ["Zn", 0.135, 0.675, 0.0302], ["O", 0.807, 0.7077, 0.6469], ["Zn", 0.6151, 0.9537, 0.1226], ["O", 0.1428, 0.3347, 0.1519], ["O", 0.1082, 0.831, 0.982], ["Zn", 0.7514, 0.0303, 0.3403], ["O", 0.9205, 0.3365, 0.4215], ["O", 0.1211, 0.7103, 0.1947], ["Zn", 0.0035, 0.9087, 0.4103], ["Ti", 0.3225, 0.4711, 0.4047], ["O", 0.157, 0.8345, 0.4258], ["Zn", 0.56, 0.1746, 0.1997], ["Zn", 0.9881, 0.2644, 0.7381], ["O", 0.5157, 0.4806, 0.1141], ["O", 0.9492, 0.4794, 0.7773], ["O", 0.6546, 0.5003, 0.5912], ["Zn", 0.0948, 0.211, 0.04], ["O", 0.9225, 0.5828, 0.4974], ["O", 0.6606, 0.9059, 0.2703], ["O", 0.8882, 0.7839, 0.3594], ["O", 0.4512, 0.1456, 0.5338], ["Zn", 0.5866, 0.9694, 0.7033], ["Zn", 0.5516, 0.6345, 0.1429], ["O", 0.4811, 0.4582, 0.4111], ["O", 0.9017, 0.052, 0.4105], ["O", 0.3722, 0.1306, 0.8083], ["O", 0.2207, 0.0721, 0.5784], ["O", 0.9646, 0.1263, 0.6465], ["Zn", 0.4912, 0.1131, 0.9293], ["Zn", 0.1818, 0.6975, 0.4998], ["O", 0.4379, 0.7125, 0.2309], ["O", 0.8201, 0.1686, 0.2553], ["Zn", 0.7855, 0.4993, 0.1853], ["Zn", 0.523, 0.405, 0.2591], ["Zn", 0.6852, 0.2172, 0.843], ["Zn", 0.6183, 0.1311, 0.5156], ["O", 0.9783, 0.1576, 0.1281], ["O", 0.311, 0.6347, 0.4183], ["Zn", 0.4407, 0.7765, 0.6889], ["Zn", 0.8902, 0.7553, 0.5216], ["Zn", 0.4161, 0.2256, 0.6698], ["O", 0.0876, 0.2732, 0.884], ["O", 0.3035, 0.4911, 0.2492], ["O", 0.7326, 0.2445, 0.5019], ["Zn", 0.7765, 0.7908, 0.781], ["O", 0.429, 0.2741, 0.2334], ["Zn", 0.4627, 0.7159, 0.418], ["O", 0.4846, 0.5289, 0.7992], ["Zn", 0.544, 0.8447, 0.9122], ["Zn", 0.6441, 0.5206, 0.4277], ["O", 0.6341, 0.683, 0.4194], ["Zn", 0.3959, 0.6382, 0.8943], ["Zn", 0.957, 0.5924, 0.6614], ["O", 0.1349, 0.5975, 0.6093], ["O", 0.7911, 0.6749, 0.8995], ["Zn", 0.1399, 0.4281, 0.9162], ["O", 0.6219, 0.0634, 0.8337], ["O", 0.8706, 0.3777, 0.107], ["Zn", 0.1545, 0.3201, 0.3108], ["O", 0.3039, 0.6485, 0.0286], ["Zn", 0.2497, 0.2198, 0.8687], ["O", 0.0521, 0.5394, 0.0047], ["Zn", 0.0162, 0.8645, 0.8365], ["Zn", 0.3447, 0.5017, 0.0915], ["O", 0.4216, 0.934, 0.6698], ["O", 0.0179, 0.7085, 0.7894], ["O", 0.9448, 0.5336, 0.2612], ["O", 0.5029, 0.0675, 0.089], ["O", 0.8007, 0.2858, 0.7502], ["O", 0.1512, 0.9482, 0.7807], ["Zn", 0.7646, 0.2951, 0.3491]]}, "run_times": ["r²SCAN and HSE06 on the channel in our DFT code, 2 runs (3 to 12 atoms): 8 to 30 s each on 16 vCPUs (AMD EPYC, Intel Xeon).", "melt, quench and vibrations of the glass with PET-MAD, 6 runs (134 atoms): 3,195 to 3,720 s each on 4 vCPUs (AMD EPYC).", "r²SCAN relaxation of the glass in our DFT code, 6 runs (134 atoms): 201 to 1,244 s each on 16 vCPUs (AMD EPYC).", "levels of the glass in our DFT code, once with HSE06 and twice with dielectric-dependent PBE0, 6 runs (134 atoms): 561 to 861 s each on 16 vCPUs (AMD EPYC).", "melt and quench of the film with PET-MAD, 16 runs (159 atoms): 2,853 to 3,255 s each on 4 vCPUs (AMD EPYC).", "relaxation of the sheet on the film with PET-MAD and D3, 16 runs (195 atoms): 641 to 997 s each on 4 vCPUs (AMD EPYC).", "r²SCAN+rVV10 relaxation of the stack in our DFT code, 16 runs (195 atoms): 71 to 270 s each on 16 vCPUs (AMD EPYC, Intel Xeon)."]}